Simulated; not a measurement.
{"formula": "SrAuAl", "space_group": "P6_3/mmc", "property": "relaxed structure and formation energy", "method": {"name": "r²SCAN", "program": "our DFT code", "known_error": "On alloys and other crystals with few anions or none in our tests, it missed measured formation enthalpies by 0.05 eV per atom and volumes by 1.5% on average. Its competing phases and elements may have used any of our builds. Put on one zero, their energies agreed within 0.13 meV per atom in nine of ten, but about one magnetic run in fifty ended in another state."}, "notes": ["A learned potential took the relaxation's first steps, and DFT finished it. No distortion of lower symmetry was looked for, except any that an order of spins or orbitals brings, so the crystal may be unstable against one.", "The values with spin–orbit coupling rest on a further run, with no atom moved. All the others leave it out. In our tests on six compounds, our DFT code and VASP differed by 0.01 eV per atom on average in the coupling's effect on the formation energy.", "The hull is built from a list of measured and predicted phases of these elements, in the same method. Most of those were relaxed by a learned potential and then loosely by DFT, which in a few left the potential's cell as it was.", "In our tests the cohesive energies of 22 transition metals missed by 0.4 eV per atom on average, and a compound carries its elements' errors in proportion.", "The states at the Fermi level are averaged over about 0.1 eV.", "The formation energy is relative to fcc Sr (ferromagnetic in r²SCAN, unlike the real metal; the moments lower that metal by about 8 meV per Sr atom), fcc Au and fcc Al."], "values": {"formation_energy_eV_per_atom": -0.621, "energy_above_hull_meV_per_atom": 61, "cohesive_energy_eV_per_atom": 3.56, "band_gap_eV": 0.0, "states_at_fermi_level_per_eV_per_atom": 0.64, "unenhanced_sommerfeld_coefficient_mJ_per_K2_per_mol_of_atoms": 1.51, "density_g_per_cm3": 6.62, "volume_Å3_per_atom": 26.05, "magnetic_order": "none", "formation_energy_with_spin_orbit_eV_per_atom": -0.644, "band_gap_with_spin_orbit_eV": 0.0, "states_at_fermi_level_with_spin_orbit_per_eV_per_atom": 0.57, "dimensions_of_bonding": 3, "is_polar": false, "nearest_neighbours_Å": {"Au–Al": 2.58, "Sr–Au": 3.43}, "neighbours": {"Sr": "6 Au at 3.43 Å and 6 Al at 3.43 Å", "Au": "3 Al at 2.58 Å and 6 Sr at 3.43 Å", "Al": "3 Au at 2.58 Å and 6 Sr at 3.43 Å"}, "lowest_mixture_of_other_formulas": [{"formula": "SrAuAl3", "space_group": "I4mm", "share_of_atoms": 0.556, "formation_energy_eV_per_atom": -0.539, "structure_is_by_analogy": true}, {"formula": "SrAu", "space_group": "P2_1/m", "share_of_atoms": 0.444, "formation_energy_eV_per_atom": -0.822, "structure_is_from": "the Materials Project"}], "energy_above_that_mixture_meV_per_atom": 44}, "structure": {"cell": {"a": 4.476, "c": 9.007}, "sites": [["Sr", "2a", 0, 0, 0], ["Au", "2c", "1/3", "2/3", 0.25], ["Al", "2d", "1/3", "2/3", 0.75]], "relaxed_in": "r²SCAN", "before_relaxation": {"source": "a calculated one from the Alexandria database", "space_group": "P6_3/mmc", "cell": {"a": 4.484, "c": 9.143}, "sites": [["Sr", "2a", 0, 0, 0], ["Au", "2c", "1/3", "2/3", 0.25], ["Al", "2d", "1/3", "2/3", 0.75]]}}, "notes_on_the_results": {"notes": ["The crystal lies 61 meV per atom above another structure of this formula, one from Alexandria in space group P2_13. That structure has a formation energy of −0.682 eV per atom and 26.6 Å³ per atom, and is listed with 12 atoms in its primitive cell. On its own mesh of k-points, that structure's gap is zero in r²SCAN.", "No lower state came from starting with parallel spins."]}, "run_times": {"relaxation_and_ground_state": ["The learned potential PET-MAD, first guess at the structure, which DFT may not use (6 atoms): 13 s on 4 vCPUs (AMD EPYC).", "Our DFT code, r²SCAN single point, 5 runs (6 atoms): from 6 s (256 k-points, light settings) to 12 s (75 k-points, spin-polarised) on 4 vCPUs (Intel Xeon), summing to 48 s.", "Our DFT code, r²SCAN relaxation (6 atoms, 324 k-points, 5 steps): 15 s on 4 vCPUs (Intel Xeon).", "Our DFT code, r²SCAN relaxation (6 atoms, 726 k-points, 6 steps): 5 s on 16 vCPUs (AMD EPYC).", "Our DFT code, r²SCAN single point with band energies (6 atoms, 405 k-points, bands at 147 k-points): 19 s on 4 vCPUs (Intel Xeon).", "Our DFT code, r²SCAN single point with density of states (6 atoms, 196 k-points, 1,568-point k-mesh for the density of states): 12 s on 4 vCPUs (Intel Xeon).", "Our DFT code, r²SCAN+SOC single point with density of states (6 atoms, 196 k-points, 1,568-point k-mesh for the density of states): 12 s on 16 vCPUs (Intel Xeon).", "Together these used 12 vCPU-minutes."]}}